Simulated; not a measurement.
{"formula": "Ba2YCu3O7", "space_group": "Pmmm", "property": "relaxed structure and ground state", "method": {"name": "BLYP", "program": "dft", "in_general": "The crystal is relaxed with density functional theory in a plane-wave PAW code, using BLYP, a GGA functional, with spin. DFT starts from a learned potential's guess (PET-MAD or PET-OMat) where that lies near the starting structure, and from the starting structure too where the guess goes far. A few collinear magnetic orders are tried wherever a moment survives, and the relaxation keeps the starting symmetry unless such an order lowers it. All this is at 0 K, for perfectly ordered crystals, without zero-point energy, spin–orbit coupling, a Hubbard U or long-range dispersion forces."}, "values": {"volume_Å3_per_atom": 14.29, "density_g_per_cm3": 5.96, "formation_energy_eV_per_atom": -1.92, "band_gap_eV": 0.0, "magnetic_order": "none"}, "structure": {"cell": {"a": 3.862, "b": 3.963, "c": 12.132}, "sites": [["Ba", "2q", 0, 0, 0.3209], ["Y", "1a", 0, 0, 0], ["Cu", "1h", 0.5, 0.5, 0.5], ["Cu", "2t", 0.5, 0.5, 0.1443], ["O", "1d", 0.5, 0, 0.5], ["O", "2r", 0, 0.5, 0.1174], ["O", "2s", 0.5, 0, 0.1197], ["O", "2t", 0.5, 0.5, 0.3439]], "relaxed_in": "BLYP", "starting_structure": "a measured one from the Crystallography Open Database", "before_relaxation": {"space_group": "Pmmm", "cell": {"a": 3.814, "b": 3.881, "c": 11.639}, "sites": [["Ba", "2q", 0, 0, 0.3173], ["Y", "1a", 0, 0, 0], ["Cu", "1h", 0.5, 0.5, 0.5], ["Cu", "2t", 0.5, 0.5, 0.1455], ["O", "1d", 0.5, 0, 0.5], ["O", "2r", 0, 0.5, 0.1225], ["O", "2s", 0.5, 0, 0.123], ["O", "2t", 0.5, 0.5, 0.3412]]}}, "measured": ["Measured at an unlisted temperature: a = 3.814 Å, b = 3.881 Å and c = 11.639 Å (Capponi et al., Europhysics Letters (EPL), 1987; COD 1001455). The relaxed volume is 7.8% larger. In the measured cell, the relaxed fractional coordinates put every atom within 0.06 Å of its measured place."], "notes_on_the_results": {"notes": ["Relaxed Ba₂YCu₃O₇: space group Pmmm, 13 atoms in the primitive cell, 14.29 Å³ per atom, 5.96 g/cm³", "Neighbours: Ba has 10 O at 2.78 to 3.17 Å. Y has 8 O (4 at 2.42 and 4 at 2.44 Å) [YO₈ cube]. Cu1 has 4 O (2 at 1.89 and 2 at 1.98 Å) [CuO₄ square]. Cu2 has 5 O (2 at 1.96, 2 at 2.00 and 1 at 2.42 Å) [CuO₅ square pyramid]. O1 has 2 Cu at 1.98 Å (180° apart) and 4 Ba at 2.91 Å. O2 and O3 have 2 Cu at 1.96 to 2.00 Å (161 to 163° apart), 2 Y at 2.42 to 2.44 Å and 2 Ba at 3.11 to 3.17 Å. O4 has 2 Cu at 1.89 and 2.42 Å (180° apart) and 4 Ba at 2.78 Å. The shortest Y–Cu distance is 3.27 Å, Ba–Cu 3.50 Å, Cu–Cu 3.50 Å, Ba–Ba 3.86 Å, Y–Y 3.86 Å and Ba–Y 3.89 Å.", "Formation energy: −1.920 eV per atom, from bcc Ba (space group Im-3m), hcp Y (space group P6_3/mmc), fcc Cu (space group Fm-3m) and O₂ molecules.", "Magnetism: no moments. No lower state came from starting with parallel or opposed spins.", "Band gap (BLYP): none, so it is a metal. The density of states at the Fermi level, averaged over about 0.1 eV, is 0.32 per eV per atom."]}, "run_times": {"this_calculation": ["BLYP single point, 18 runs: from 6 s (13 atoms, 96 k-points, light settings) to 36 s (26 atoms, 48 k-points, spin-polarised, light settings) on 4 vCPUs, summing to 6.2 min.", "BLYP relaxation, 2 runs (13 atoms): 10 s (240 k-points, 7 steps) and 24 s (480 k-points, 5 steps) on 16 vCPUs (AMD EPYC).", "BLYP single point with band energies (13 atoms, 270 k-points, bands at 237 k-points): 10 s on 16 vCPUs (AMD EPYC).", "Together these used 36 vCPU-minutes."]}}